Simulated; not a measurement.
{"title": "CHF₃ breaking the Si–O back bond of (*O)₂SiF₂, on amorphous SiO₂ with 4.1 OH per nm² (after 1 HF), at site 1", "sort": "cleavage of a back bond", "process": "chemical etching, by neutral molecules or atoms in a vacuum, with no ions, light or solvent", "equation": "(*O)₂SiF₂ + CHF₃(g) → (*O)SiF₃ + *OCHF₂", "notation": "A star marks an atom that is bound to the rest of the solid, a dot a dangling bond, and (g) one molecule or atom in the gas.", "surface": "amorphous SiO₂ with 4.1 OH per nm². On the reacting Si atom, F took the place of OH. The surface had already been through (*O)₃SiF + HF(g) → (*O)₂SiF₂ + *OH. Each earlier step gave the lowest such product that a search found, whatever its barrier. The values are those of this slab's site 1 alone, and a glass's other sites can differ widely, even with the same formula.", "molecules": ["CHF₃, trifluoromethane"], "series": [{"series": "A molecule breaks one of a surface atom's bonds (the proton's relay: none; the surface: amorphous SiO₂ with 4.1 OH per nm²; the site: 1; the bond: to *O (a back bond); the atom's end groups: F₂; the atom's bonds to the solid: 2; the earlier steps: 1 × HF)", "what_changes": "the etchant", "here": "CHF₃"}, {"series": "A molecule breaks one of a surface atom's bonds (the etchant: CHF₃; the proton's relay: none; the atom's end groups: F₂; the atom's bonds to the solid: 2; the earlier steps: 1 × HF; the kind of bond: one to the solid)", "what_changes": "the surface and its site", "here": "amorphous SiO₂ with 4.1 OH per nm²; site 1; (*O)₂SiF₂; bond to *O (a back bond)"}, {"series": "A molecule breaks one of a surface atom's bonds (the etchant: CHF₃; the proton's relay: none; the surface: amorphous SiO₂ with 4.1 OH per nm²; the site: 1; the atom's end groups at first: F; the kind of bond: one to the solid; the earlier steps' gas: HF)", "what_changes": "the number of earlier steps on that atom", "here": "1, (*O)₂SiF₂, bond to *O (a back bond)"}], "method": {"slab": "The slab was cut from a glass that the learned potential PET-MAD-S 1.6 quenched from the melt, and that r²SCAN+rVV10 relaxed to zero stress. Its lower part is held, and the cut bonds there are capped with H or OH. That potential chose which silanols to condense, and annealed the top, and r²SCAN+rVV10 then chose among several forms. For this record DFT relaxed all but the 34 held atoms of the slab's 102 (Si₂₉H₁₂O₅₉F₂), in a periodic cell of 12.05 by 12.04 Å at 91° (1.45 nm²) that is 25 Å high. The cell's sides and the held atoms' places were set beforehand, with our DFT code, another plane-wave PAW code.", "dft": "Plane-wave PAW DFT in VASP 6.6.1, with a cutoff of 500 eV, the Γ point alone, Gaussian smearing of 0.01 eV and a dipole correction. Each gas is one molecule in a box, at the same cutoff. The PAW datasets are VASP's C_GW_new, F_GW_new, H_GW, O_GW_new and Si, whose projectors are applied in real space on slabs. Structures were converged on r²SCAN+rVV10's own forces, to 0.03 eV/Å unless a doubt says otherwise, by our optimiser, in which a learned potential only chooses the next point. Each energy is then a single point from a fresh start, with its total moment held at a whole number. Where a closed shell on a slab had orbitals that polarise easily, or a narrow gap, a start with opposed moments was tried too, and a triplet if that won, if the gap was narrow or, in r²SCAN+rVV10, if one atom had filled and empty levels close together. A molecule with a small gap was tried at other total moments. Other methods began from r²SCAN+rVV10's moments, and on a slab kept an open shell's total. The lowest state is given, and that search can miss a lower one. The values in HSE06-D3(BJ), rev-vdW-DF2 and RPBE are such single points on r²SCAN+rVV10's structures, and not those methods' own minima or saddles. RPBE has no dispersion term, so can put a state that dispersion binds, as it does a large adsorbed molecule, far too high. Short launches in RPBE start each run, seed its spins, and print the charges of r²SCAN+rVV10's orbitals, which they then hold still. Their energies and forces, of which VASP can warn, aren't used. HSE06's exact exchange is on VASP's coarser grid (PRECFOCK = Fast), which by an estimate puts about 1% of such cases off by 0.02 to 0.05 eV, or over 10% of a small value.", "search": "Paths were searched with the potential PET-MAD (PET-MAD-S 1.6, learned from r²SCAN without spin), with D3(BJ) added. From 2 choices of reacting atoms it relaxed 200 poses with the bonds half made, tried to climb from 31 of them to saddles, and drove the bonds from 16 other starts, and found 17 paths, repeats included. 4 of the lowest paths were then tried in DFT. The record gives one that runs downhill from the gas if there is one, and otherwise the lowest, preferring those without side reactions. Each saddle has a negative curvature in DFT, and was followed down on both sides. A lower path, or another reaction altogether, may exist. Any barrier between the gas and the path's start wasn't searched for in DFT. Beside those counts, a second search from 33 new starts, with another learned potential, offered DFT no further path. The lowest product was also sought by a second search, from new starts.", "clusters": "A value “on a cluster” is the slab's in HSE06-D3(BJ), plus the named method's less HSE06-D3(BJ)'s on CH5F5O2Si2, which is cut from each structure around the reacting atoms, with H on its 4 cut bonds. A gas is its own cluster. Those runs are PySCF's, all-electron and scalar-relativistic (X2C), with density fitting and no counterpoise correction. The functionals are in x2c-TZVPPall with added diffuse functions, and the VV10 and rVV10 terms are evaluated on densities that were converged without them. CCSD(T) is on restricted Hartree–Fock orbitals in x2c-TZVPPall, with a frozen core, and without the empty natural orbitals that MP2 and HSE06 hardly fill. MP2 adds those orbitals and the step to x2c-QZVPPall with diffuse functions, without extrapolating. Whatever the cluster leaves out, such as most of a molecule's binding by dispersion, stays the hybrid's. As a test of the cut, the change from r²SCAN+rVV10 to HSE06-D3(BJ) in the barrier differs by 0.07 eV between cluster and slab, or 3% of that value. In six steps of deposition, ωB97M-V's values on a cluster lay a mean 0.07 eV (6%) from its values on the whole slab in our DFT code, mostly binding more, and 0.19 eV (25%) for one adsorption.", "zero_point_terms": "They are harmonic, from the vibrations of 11 atoms at and around the reacting bonds, with all the others held. DFT's are from central differences of 0.03 Å, which soften the turning of an X–H, so that a free H₂'s or HF's reads up to about 200i cm⁻¹. "}, "known_errors": ["Where 17 saddles from the same search were set against experiments, mostly for small molecules on silicon and metals, r²SCAN+rVV10's energy from the gas was off by 0.38 eV on average (70% of their mean size), and too low in 16. Against seven measured activation energies of eliminations from silanes, halodisilanes and germanes in the gas, r²SCAN+rVV10 with zero-point terms was off by 0.18 eV on average (8%), and missed our mark on the changes between like reactions (0.28 eV off, or about 100% of their mean size). On those molecules ωB97M-V (7%) and CCSD(T) (5%) met our marks. The highest step of one atom's removal didn't predict the measured activation energies of eight whole etches of Si and SiO₂, and missed our mark. Three of those, all by halogens or their atoms, had a stage for which no path to a stable product was found, and the other five were off by 0.8 eV on average (about 80%). These checks, and any counts of repeated searches, are from calculations in our DFT code, another code. The quickest 26 of 28 steps that were searched afresh in both codes had the same sort of outcome, though in one a search found only a part of the path. Their r²SCAN+rVV10 barriers and other energies differed by a mean 0.018 eV (under 2%), and by at most 0.05 eV but for two reaction energies (0.13 and 0.28 eV), whose searches probably found different products. The other 2 weren't compared.", "In a random 44 steps with a whole barrier, a harder search from another seed moved that by a mean 0.04 eV (3%), and lowered no highest saddle by over 0.05 eV, but in two it found only a barrier 0.3 or 0.5 eV (5 or 48%) higher. Of eight with a partial or stray path, it lowered one by 1.05 eV (75% of those barriers' mean). Of 11 with no barrier, it gave a saddle in one. ", "Energies are electronic ones, extrapolated to no smearing, with no zero-point, thermal or entropy terms and no spin–orbit coupling. They hold for this slab and coverage, and the slab's size wasn't varied for this case.", "A surface that earlier steps prepared may not be in its lowest form. "], "doubts": ["This is one patch of 1.5 nm² of one glass, whose sites differ from each other and from other patches'. It has strained small rings, and hollows about 5 Å deep.", "Some of these results are doubtful; see the notes after them."], "reacting_bonds": {"mechanism_searched": "The reacting Si atom gains F, and the O atom from which it parts gains CHF₂.", "site_and_mechanism": "directly", "bonds_to_form": ["Si74–F105", "O77–C103"], "bonds_to_break": ["F105–C103", "Si74–O77"]}, "outcome": "One saddle was found on the path.", "values": [{"quantity": "barrier", "definition": "The energy of the saddle less that of the path's start.", "eV": {"r²SCAN+rVV10": 2.35, "CCSD(T) on a cluster": 2.67, "HSE06-D3(BJ)": 2.61, "rev-vdW-DF2": 2.28, "RPBE": 2.67, "ωB97M-V on a cluster": 2.51}, "agreement": "The slab's 3 methods with dispersion span 0.33 eV, or 14% of r²SCAN+rVV10's value.", "zero_point_term_to_add_eV": {"r²SCAN+rVV10": -0.05}}, {"quantity": "saddle's energy from the gas", "definition": "The energy of the saddle less that of the reactants apart. It's negative where the saddle lies below the gas's level.", "eV": {"r²SCAN+rVV10": 1.94, "CCSD(T) on a cluster": 2.34, "HSE06-D3(BJ)": 2.28, "rev-vdW-DF2": 1.94, "RPBE": 2.81, "ωB97M-V on a cluster": 2.18}, "agreement": "The slab's 3 methods with dispersion agree on the sign, and span 0.34 eV, or 18% of r²SCAN+rVV10's value. RPBE, without dispersion, has the same sign as r²SCAN+rVV10.", "zero_point_term_to_add_eV": {"r²SCAN+rVV10": -0.04}}, {"quantity": "reverse barrier", "definition": "The energy of the saddle less that of the path's end.", "eV": {"r²SCAN+rVV10": 2.36, "CCSD(T) on a cluster": 2.67, "HSE06-D3(BJ)": 2.55, "rev-vdW-DF2": 2.28, "RPBE": 2.71, "ωB97M-V on a cluster": 2.5}, "agreement": "The slab's 3 methods with dispersion span 0.27 eV, or 11% of r²SCAN+rVV10's value.", "zero_point_term_to_add_eV": {"r²SCAN+rVV10": -0.07}}, {"quantity": "largest rise", "definition": "Each method's own largest rise from one state to a later one, between the reactants and the products, among the states that it calculated. In r²SCAN+rVV10 it's from the path's start to the saddle.", "eV": {"r²SCAN+rVV10": 2.35, "CCSD(T) on a cluster": 2.67, "HSE06-D3(BJ)": 2.61, "rev-vdW-DF2": 2.28, "RPBE": 2.81, "ωB97M-V on a cluster": 2.51}, "agreement": "The slab's 3 methods with dispersion span 0.33 eV, or 14% of r²SCAN+rVV10's value.", "zero_point_term_to_add_eV": {"r²SCAN+rVV10": -0.05}}, {"quantity": "adsorption energy", "definition": "The energy of the path's start less that of the reactants apart. It's negative where the gas binds, before it reacts. Only places near the reacting sites were searched.", "eV": {"r²SCAN+rVV10": -0.41, "CCSD(T) on a cluster": -0.33, "HSE06-D3(BJ)": -0.33, "rev-vdW-DF2": -0.35, "RPBE": 0.13, "ωB97M-V on a cluster": -0.34}, "agreement": "The slab's 3 methods with dispersion agree on the sign, and span 0.08 eV, or 20% of r²SCAN+rVV10's value. RPBE, without dispersion, has the opposite sign to r²SCAN+rVV10.", "zero_point_term_to_add_eV": {"r²SCAN+rVV10": 0.02}}, {"quantity": "reaction energy", "definition": "The energy of the path's end less that of the reactants apart. It's negative where the step releases energy. The product is the minimum in which this path ends, and may not be the lowest.", "eV": {"r²SCAN+rVV10": -0.43, "CCSD(T) on a cluster": -0.33, "HSE06-D3(BJ)": -0.27, "rev-vdW-DF2": -0.34, "RPBE": 0.1, "ωB97M-V on a cluster": -0.32}, "agreement": "The slab's 3 methods with dispersion agree on the sign, and span 0.16 eV, or 37% of r²SCAN+rVV10's value. RPBE, without dispersion, has the opposite sign to r²SCAN+rVV10.", "zero_point_term_to_add_eV": {"r²SCAN+rVV10": 0.03}}, {"quantity": "reaction energy to the lowest product found", "definition": "The same equation's energy, to the lowest product of a separate search over sites and conformers, which a learned potential proposed and DFT relaxed. No path to that product was calculated. This case's series take this value. Its route or site: directly.", "eV": {"r²SCAN+rVV10": -0.62, "HSE06-D3(BJ)": -0.48, "rev-vdW-DF2": -0.53, "RPBE": 0.07}, "agreement": "The slab's 3 methods with dispersion agree on the sign, and span 0.14 eV, or 23% of r²SCAN+rVV10's value. RPBE, without dispersion, has the opposite sign to r²SCAN+rVV10."}], "rate_constants": {"about": "log₁₀ of rates in s⁻¹ over one saddle at one site, by harmonic transition-state theory. Each takes its method's energies, and r²SCAN+rVV10's quantum vibrations of the atoms that the zero-point terms cover, with those under 50 cm⁻¹ raised to that. The spread is that of the methods with dispersion. It isn't the whole error, since tunnelling, other paths, anharmonic motion and the other atoms' entropy are left out. None is given where a barrier is too low for the theory, or from a molecule that the method binds by under 3kT. They haven't been checked against measurements, and aren't rates of growth or etching.", "tables": [{"of": "From the gas over the saddle. It's for a free site and an ideal gas at 1 Torr, and holds while adsorbed molecules mostly desorb again. None is given where they would mostly fill the site.", "rates": [{"celsius": 25, "log10_per_second": {"r²SCAN+rVV10": -31.6, "CCSD(T) on a cluster": -38.4, "HSE06-D3(BJ)": -37.4, "rev-vdW-DF2": -31.7, "RPBE": -46.4, "ωB97M-V on a cluster": -35.7}, "spread_in_decades": 6.8}, {"celsius": 250, "log10_per_second": {"r²SCAN+rVV10": -17.5, "CCSD(T) on a cluster": -21.4, "HSE06-D3(BJ)": -20.8, "rev-vdW-DF2": -17.5, "RPBE": -25.9, "ωB97M-V on a cluster": -19.8}, "spread_in_decades": 3.9}, {"celsius": 600, "log10_per_second": {"r²SCAN+rVV10": -9.8, "CCSD(T) on a cluster": -12.1, "HSE06-D3(BJ)": -11.7, "rev-vdW-DF2": -9.8, "RPBE": -14.8, "ωB97M-V on a cluster": -11.1}, "spread_in_decades": 2.3}]}, {"of": "From the path's start over the saddle. The molecule can desorb instead, so this doesn't rank gases by how readily they react.", "rates": [{"celsius": 25, "log10_per_second": {"r²SCAN+rVV10": -27.4, "CCSD(T) on a cluster": -32.8, "HSE06-D3(BJ)": -31.8, "rev-vdW-DF2": -26.3, "RPBE": null, "ωB97M-V on a cluster": -30.1}, "spread_in_decades": 6.5}, {"celsius": 250, "log10_per_second": {"r²SCAN+rVV10": -10.7, "CCSD(T) on a cluster": -13.8, "HSE06-D3(BJ)": -13.2, "rev-vdW-DF2": -10.1, "RPBE": null, "ωB97M-V on a cluster": -12.3}, "spread_in_decades": 3.7}, {"celsius": 600, "log10_per_second": {"r²SCAN+rVV10": -1.8, "CCSD(T) on a cluster": -3.7, "HSE06-D3(BJ)": -3.3, "rev-vdW-DF2": -1.4, "RPBE": null, "ωB97M-V on a cluster": -2.8}, "spread_in_decades": 2.3}]}, {"of": "Backwards from the path's end over the saddle.", "rates": [{"celsius": 25, "log10_per_second": {"r²SCAN+rVV10": -26.9, "CCSD(T) on a cluster": -32.0, "HSE06-D3(BJ)": -30.0, "rev-vdW-DF2": -25.5, "RPBE": -32.7, "ωB97M-V on a cluster": -29.1}, "spread_in_decades": 6.5}, {"celsius": 250, "log10_per_second": {"r²SCAN+rVV10": -10.1, "CCSD(T) on a cluster": -13.1, "HSE06-D3(BJ)": -11.9, "rev-vdW-DF2": -9.3, "RPBE": -13.5, "ωB97M-V on a cluster": -11.4}, "spread_in_decades": 3.8}, {"celsius": 600, "log10_per_second": {"r²SCAN+rVV10": -1.1, "CCSD(T) on a cluster": -2.9, "HSE06-D3(BJ)": -2.2, "rev-vdW-DF2": -0.7, "RPBE": -3.2, "ωB97M-V on a cluster": -1.9}, "spread_in_decades": 2.2}]}]}, "notes": ["The first search's path had its top at +1.94 eV from the reactants apart in r²SCAN+rVV10, and a saddle at which none of the step's bonds was clearly changing. So the search was repeated from another seed. That gave a path whose saddles and end reach +1.93 eV, and whose end, which may be no minimum or may have reacted further, lies at -0.44 eV. It was less sound or not clearly better, so this record gives the first. The first's end lies at -0.43 eV."], "states": {"about": "All of these are r²SCAN+rVV10's, unless a key names another method. An atom's number is its place in the cell, and a bonded neighbour is any atom within about 1.3 times the sum of the covalent radii, which at a saddle can be a mere contact. Energies count from the surface before the step, with any arriving gas far away. An imaginary wavenumber is from DFT's curvature along a direction that the optimiser's model gave, so its size is roughly a lower limit. Stiff vibrations are the harmonic ones above 1300 cm⁻¹, of the atoms around the reacting bonds alone. A slab's gap and edges are those of the whole thin slab at its k-points, surface states and underside included, so they aren't the material's own. Where a molecule has no bound empty level, its LUMO is a state of its box. The dipole is the whole cell's, and is positive where its positive end is on top. Bader's charges are from VASP's smooth valence density, in basins that critic2 found, and in tests lay up to 0.23 e from those of our DFT code (about 6% of Si's, and 10% of H's). ", "in_order": [{"state": "the surface before the step", "is": "a minimum", "lengths_Å": {"Si74–O77": 1.61}, "bonded_neighbours_Å": {"Si74": "F100 1.57, F101 1.58, O78 1.60, O77 1.61", "O77": "Si74 1.61, Si69 1.62"}, "bader_charges_e": {"Si74": 3.27, "O77": -1.62}, "gap_eV": {"r²SCAN+rVV10": 6.33, "HSE06-D3(BJ)": 7.42}, "band_edges_from_the_vacuum_eV": {"r²SCAN+rVV10": {"highest_filled": -8.03, "lowest_empty": -1.7}, "HSE06-D3(BJ)": {"highest_filled": -8.96, "lowest_empty": -1.54}}, "dipole_e_Å": -0.29, "angles_deg": {"Si74–O77–Si69": 133}}, {"state": "the arriving gas", "is": "a molecule of CHF₃", "lengths_Å": {"F105–C103": 1.34}, "stiff_vibrations_per_cm": [1368, 1372, 3106], "bonded_neighbours_Å": {"F105": "C103 1.34"}, "bader_charges_e": {"C103": 1.88, "F105": -0.67}, "homo_lumo_gap_eV": {"r²SCAN+rVV10": 9.81, "HSE06-D3(BJ)": 10.62}}, {"state": "the path's start", "is": "a minimum", "energy_eV": -0.41, "lengths_Å": {"Si74–F105": 4.19, "O77–C103": 3.94, "F105–C103": 1.34, "Si74–O77": 1.6}, "stiff_vibrations_per_cm": [1344, 1371, 3134], "bonded_neighbours_Å": {"Si74": "F100 1.57, F101 1.58, O78 1.60, O77 1.60", "O77": "Si74 1.60, Si69 1.62", "F105": "C103 1.34"}, "bader_charges_e": {"Si74": 3.27, "O77": -1.61, "C103": 1.83, "F105": -0.67, "sum over the atoms from the gas": -0.02}, "gap_eV": {"r²SCAN+rVV10": 6.42, "HSE06-D3(BJ)": 7.54}, "dipole_e_Å": -0.52}, {"state": "the saddle", "is": "a saddle", "energy_eV": 1.94, "lengths_Å": {"Si74–F105": 1.68, "O77–C103": 2.47, "F105–C103": 2.43, "Si74–O77": 1.71}, "angles_deg": {"C103–F105–Si74": 109, "O77–Si74–F105": 86, "F105–C103–O77": 56, "Si74–O77–C103": 106}, "stiff_vibrations_per_cm": [1336, 1505, 2848], "bonded_neighbours_Å": {"O77": "Si69 1.63, Si74 1.71", "C103": "H104 1.11, F107 1.25, F106 1.26", "F105": "Si74 1.68"}, "bader_charges_e": {"Si74": 3.29, "O77": -1.57, "C103": 1.62, "F105": -0.84, "sum over the atoms from the gas": -0.04}, "gap_eV": {"r²SCAN+rVV10": 2.6, "HSE06-D3(BJ)": 3.91}, "dipole_e_Å": -0.56}, {"state": "the path's end", "is": "a minimum", "energy_eV": -0.43, "lengths_Å": {"Si74–F105": 1.58, "O77–C103": 1.37, "F105–C103": 3.09, "Si74–O77": 3.09}, "stiff_vibrations_per_cm": [1344, 1389, 3158], "bonded_neighbours_Å": {"O77": "C103 1.37, Si69 1.65", "C103": "H104 1.09, F106 1.36, F107 1.36, O77 1.37", "F105": "Si74 1.58"}, "bader_charges_e": {"Si74": 3.28, "O77": -1.42, "C103": 1.78, "F105": -0.84, "sum over the atoms from the gas": -0.25}, "gap_eV": {"r²SCAN+rVV10": 6.39, "HSE06-D3(BJ)": 7.48}, "dipole_e_Å": -0.4}]}, "structures": {"about": "Positions in Å of the reacting groups and the atoms that hold them, with the vacuum along +z. The minima and saddles are r²SCAN+rVV10's. The slab is periodic in its plane, so two bonded atoms may be printed a cell apart."}, "notes_on_the_results": {"doubts": ["At the saddle none of the step's own bonds is clearly forming or breaking: each is either well beyond a bond's length or little changed by the unstable mode, in which F107 moves most. So it's either a very loose saddle or that of another motion on the way, such as a group's turning. Values that rest on it are this path's, and a better path may lie lower."]}, "run_times": ["search for the lowest product with the learned potential PET-MAD and D3(BJ), 2 runs (102 to 107 atoms): 700 to 754 s each on 16 vCPUs (AMD EPYC).", "relaxations with the learned potential PET-MAD and D3(BJ) (102 atoms): 377 s on 8 vCPUs (AMD EPYC).", "search for the step's paths with the learned potential PET-MAD and D3(BJ), 2 runs (107 atoms): 4,288 to 7,193 s each on 16 vCPUs (AMD EPYC).", "starts for a second search with the learned potential PET-MAD and D3(BJ), 2 runs (107 atoms): 387 to 568 s each on 8 vCPUs (AMD EPYC, Intel Xeon).", "searches for saddles and their ends with a learned potential, and not DFT, 2 runs (107 atoms): 191 to 200 s each on one shared H100.", "first guesses at the step's saddles with the learned potential PET-MAD and D3(BJ) (107 atoms): 558 s on 16 vCPUs (AMD EPYC).", "relaxations with a learned potential, and not DFT (107 atoms): 50 s on one shared H100.", "checks of the proposed structures with the learned potential PET-MAD and D3(BJ) (107 atoms): 48 s on 8 vCPUs (AMD EPYC).", "single points of a molecule or a capped cluster in HSE06-D3(BJ), ωB97M-V, r²SCAN+rVV10, in a triple-zeta basis, in PySCF, 5 runs (5 to 15 atoms): 31 to 176 s each on 8 vCPUs (Intel Xeon).", "CCSD(T) of a molecule or a capped cluster in a triple-zeta basis, with MP2 in a quadruple-zeta one, in PySCF, 2 runs (5 to 10 atoms): 25 to 88 s each on 8 vCPUs (Intel Xeon).", "CCSD(T) of a molecule or a capped cluster in a triple-zeta basis, with MP2 in a quadruple-zeta one, in PySCF, 3 runs (15 atoms): 1,014 to 1,328 s each on 16 vCPUs (AMD EPYC)."]}